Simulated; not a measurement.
{"formula": "Fe6Pd5Au", "space_group": "Immm", "property": "relaxed structure and formation energy", "method": {"name": "r²SCAN", "program": "dft", "known_error": "On magnetic metals in our tests, it missed measured formation enthalpies by 0.08 eV per atom and volumes by 2% on average. Its competing phases and elements may have used any of our builds. Put on one zero, their energies agreed within 0.13 meV per atom in nine of ten, but about one magnetic run in fifty ended in another state."}, "notes": ["A learned potential took the relaxation's first steps, and DFT finished it. No distortion of lower symmetry was looked for, except any that an order of spins or orbitals brings, so the crystal may be unstable against one.", "The values with spin–orbit coupling rest on a further run, with no atom moved and the spins started along c. All the others leave it out.", "The hull is built from a list of measured and predicted phases of these elements, in the same method. Most of those were relaxed by a learned potential and then loosely by DFT, which in a few left the potential's cell as it was.", "In our tests the cohesive energies of 22 transition metals missed by 0.4 eV per atom on average, and a compound carries its elements' errors in proportion.", "The states at the Fermi level are averaged over about 0.1 eV.", "A label such as Fe1 counts that element's sites, in the structure's order.", "The formation energy is relative to ferromagnetic bcc Fe, fcc Pd (ferromagnetic in r²SCAN, unlike the real metal; the moments lower that metal by about 10 meV per Pd atom) and fcc Au.", "Our list of phases has no other structure of this formula, so none was compared.", "r²SCAN puts the magnetic metals Cr, Fe and Co too low in energy beside many of their compounds, so one that has been made can seem unstable, most of all where that element is among its competing phases. In our tests, the formation energies of CoSb, Co₂P, Zr₂Co, HfCo₂, FeGe, FeSi and Cr₃Si lay about 0.1 to 0.2 eV per atom above measured ones, but those of Pt's alloys with Cr or Fe (CrPt₃, FePt, FePt₃ and Fe₃Pt) lay about as far below.", "r²SCAN can give a metal moments that are too large, or that the real one lacks, and can choose the wrong order."], "structure": {"cell": {"a": 3.828, "b": 7.589, "c": 11.476}, "sites": [["Fe", "4g", 0, 0.2448, 0], ["Fe", "8l", 0, 0.2526, 0.3319], ["Pd", "2b", 0, 0.5, 0.5], ["Pd", "4i", 0, 0, 0.1673], ["Pd", "4j", 0.5, 0, 0.3329], ["Au", "2c", 0.5, 0.5, 0]], "relaxed_in": "r²SCAN", "before_relaxation": {"source": "a calculated one from the Alexandria database", "space_group": "Immm", "cell": {"a": 3.847, "b": 7.631, "c": 11.521}, "sites": [["Fe", "4g", 0, 0.245, 0], ["Fe", "8l", 0, 0.2524, 0.3316], ["Pd", "2b", 0, 0.5, 0.5], ["Pd", "4i", 0, 0, 0.167], ["Pd", "4j", 0.5, 0, 0.3326], ["Au", "2c", 0.5, 0.5, 0]]}}, "values": {"formation_energy_eV_per_atom": -0.089, "energy_above_hull_meV_per_atom": 29, "cohesive_energy_eV_per_atom": 4.42, "band_gap_eV": 0.0, "states_at_fermi_level_per_eV_per_atom": 0.58, "unenhanced_sommerfeld_coefficient_mJ_per_K2_per_mol_of_atoms": 1.37, "density_g_per_cm3": 10.6, "volume_Å3_per_atom": 13.89, "magnetic_order": "ferromagnetic", "kind_of_order_is_decided_in_this_method": true, "net_moment_μB_per_formula_unit": 20.61, "formation_energy_with_spin_orbit_eV_per_atom": -0.094, "band_gap_with_spin_orbit_eV": 0.0, "states_at_fermi_level_with_spin_orbit_per_eV_per_atom": 0.59, "dimensions_of_bonding": 3, "is_polar": false, "nearest_neighbours_Å": {"Fe–Pd": 2.67, "Pd–Au": 2.71}, "neighbours": {"Fe1": "6 Pd (4 at 2.67 and 2 at 2.73 Å), 4 Fe at 2.72 Å and 2 Au at 2.72 Å [cuboctahedron]", "Fe2": "7 Pd at 2.67 to 2.71 Å, 4 Fe (2 at 2.68 and 2 at 2.72 Å) and 1 Au at 2.72 Å [cuboctahedron]", "Pd1": "8 Fe (4 at 2.67 and 4 at 2.69 Å) and 4 Pd at 2.71 Å [cuboctahedron]", "Pd2": "8 Fe (2 at 2.67, 4 at 2.68 and 2 at 2.69 Å) and 4 Pd (2 at 2.70 and 2 at 2.71 Å) [cuboctahedron]", "Pd3": "8 Fe (2 at 2.67, 4 at 2.71 and 2 at 2.73 Å), 2 Pd at 2.70 Å and 2 Au at 2.71 Å [cuboctahedron]", "Au": "4 Pd at 2.71 Å and 8 Fe at 2.72 Å [cuboctahedron]"}, "shortest_distances_of_other_pairs_Å": {"Au–Au": 3.83}, "lowest_mixture_of_other_formulas": [{"formula": "Fe3Pd", "space_group": "P4/nmm", "share_of_atoms": 0.467, "formation_energy_eV_per_atom": -0.07, "structure_is_from": "our own calculations"}, {"formula": "FePd2Au", "space_group": "P4/mmm", "share_of_atoms": 0.333, "formation_energy_eV_per_atom": -0.16, "structure_is_from": "OQMD"}, {"formula": "FePd2", "space_group": "I4/mmm", "share_of_atoms": 0.2, "formation_energy_eV_per_atom": -0.161, "structure_is_from": "Alexandria"}], "energy_above_that_mixture_meV_per_atom": 29}, "run_times": {"relaxation_and_ground_state": ["The learned potential PET-OMat, first guess at the structure, which DFT may not use (12 atoms): 15 s on 4 vCPUs (AMD EPYC).", "r²SCAN single point, 2 runs (12 atoms): 21 s (288 k-points, light settings) and 29 s (48 k-points, spin-polarised) on 4 vCPUs (Intel Xeon).", "r²SCAN single point, 20 runs (spin-polarised): from 11 s (12 atoms, 288 k-points, light settings) to 2.3 min (48 atoms, 72 k-points, light settings) on 16 vCPUs, summing to 14 min.", "r²SCAN relaxation, 6 runs (spin-polarised): from 15 s (12 atoms, 540 k-points, 4 steps) to 98 s (24 atoms, 120 k-points, 8 steps) on 16 vCPUs, summing to 5.5 min.", "r²SCAN single point, 2 runs (12 atoms, 288 k-points, spin-polarised, light settings): 28 s to 3.9 min each on 16 vCPUs (Intel Xeon).", "r²SCAN single point with band energies (12 atoms, 540 k-points, bands at 192 k-points, spin-polarised): 21 s on 16 vCPUs (AMD EPYC).", "r²SCAN single point with density of states (12 atoms, 135 k-points, 1,080-point k-mesh for the density of states, spin-polarised): 13 s on 16 vCPUs (AMD EPYC).", "r²SCAN+SOC single point with density of states (12 atoms, 135 k-points, 1,080-point k-mesh for the density of states): 2.1 min on 16 vCPUs (Intel Xeon).", "Together these used 7.2 vCPU-hours."]}}